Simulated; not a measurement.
{"material": "amorphous Si₅₅Al₄₅ oxynitride with 39% N", "family": "silicate glasses and oxynitrides", "design": {"base": "Si", "second": "Al", "second_percent": 45, "third": null, "third_percent": 0, "fourth": null, "fourth_percent": 0, "nitrogen": 39}, "nominal_atomic_percent": {"Al": 18.11, "N": 23.31, "O": 36.46, "Si": 22.13}, "method": "One cell of this glass, which learned potentials quenched from the melt and DFT then relaxed. One cell's values scatter about the glass's. Springs kept the hot anions from pairing. So fast a quench leaves more disorder than a real glass has, and the composition may really crystallise or unmix. VASP then calculated the cells in r²SCAN+rVV10 at one k-point, without spin. A cell counts as relaxed if no force is over 0.15 eV/Å. A learned potential proposes how the ions follow a strain or a field, and directions in which it slides are pinned. That can leave one cell's modulus a fifth too high. The moduli are Voigt's averages, an upper bound. Neighbours are counted within 1.32 times the cation's usual distance to its three nearest anions, and their means are over the cations. The mean bond length averages each kind of bond's median. The formation energy is from the elements' crystals and molecules, whose runs had their own cutoff and k-meshes, with no correction. The electrons' responses are plain r²SCAN's. The spectrum is of independent electrons on a finer mesh, with the empty bands raised by HSE06's shift. Tauc's line is fitted where α is 30,000 to 200,000 per cm, and no gap is given where it ends well below the cells' lowest transitions. The index is at 633 nm, from ε∞ in a finite field, with that spectrum's dispersion.", "check_against_measurements": {"summary": "Against measurements on dense films and bulk glasses of oxides and oxynitrides, this method's mean error, and its root-mean-square error in a change, were: density 1% low and 5% (45 cases); Young's modulus 18% low and 21% (29 cases); index 1% high and 3% (34 cases); dielectric constant κ 3% low and 37% (76 cases); Tauc gap 13% low and 23% (31 cases, and 1 with no value). Over amorphous materials of all sorts, they were 1% high and 2% for 50 bond lengths, and 1% high and 13% for 53 coordination numbers. No formation energy or thermal conductivity was compared.", "properties": {"density": {"bar": "met", "least_change_taken_as_resolved": "12%"}, "Young's modulus": {"bar": "missed, with an error in a change of 21% (23% among films), against a bar of 11% and 64% for predicting no change", "least_change_taken_as_resolved": "26%"}, "refractive index": {"bar": "missed, with an error in a change of 4.1% among films, against a bar of 3.5% and 19% for predicting no change", "least_change_taken_as_resolved": "7%"}, "dielectric constant κ": {"bar": "missed, with an error in a change of 37% (45% among films), against a bar of 15% and 90% for predicting no change", "least_change_taken_as_resolved": "45%"}, "Tauc gap": {"bar": "missed, with an error in a change of 23%, against a bar of 9% and 39% for predicting no change", "least_change_taken_as_resolved": "26%"}, "mean bond length": {"bar": "missed, with an error in a change of 2.7% among films, against a bar of 2% and 22% for predicting no change", "least_change_taken_as_resolved": "4%"}, "mean coordination number": {"bar": "missed, with an error in a change of 13% (15% among films), against a bar of 10% and 69% for predicting no change", "least_change_taken_as_resolved": "17%"}}}, "atoms_in_the_cell": {"Al": 19, "N": 23, "O": 36, "Si": 21}, "density_g_per_cm3": 2.972, "youngs_modulus_gpa": 179.194, "mean_coordination": 4.15, "mean_bond_length_angstrom": 1.761, "formation_energy_ev_per_atom": -2.285, "static_dielectric_constant": 7.276, "refractive_index": 1.784, "tauc_gap_ev": 5.323, "bulk_modulus_gpa": 132.174, "shear_modulus_gpa": 70.325, "electronic_dielectric_constant": 3.119, "hse06_gap_between_levels_at_gamma_ev": 4.382, "failures": [], "structure_from_the_learned_potential": {"cubic_cell_side_angstrom": 10.396, "positions_angstrom": {"Al": [[0.711, 3.913, 5.929], [1.189, 5.981, 4.184], [5.267, 5.601, 10.338], [5.916, 6.702, 2.291], [5.741, 2.492, 0.143], [8.242, 1.451, 10.272], [6.495, 0.235, 8.03], [7.918, 6.058, 8.918], [6.912, 5.675, 5.967], [10.072, 6.537, 7.081], [10.023, 2.299, 7.828], [8.026, 9.128, 1.605], [2.065, 7.462, 1.651], [6.83, 8.178, 4.954], [0.199, 7.45, 9.786], [5.244, 9.006, 0.313], [5.514, 7.742, 8.001], [1.075, 0.1, 8.676], [0.562, 2.512, 0.284]], "N": [[9.289, 9.718, 2.75], [10.187, 7.061, 3.535], [8.492, 10.018, 0.079], [4.975, 5.431, 5.595], [0.559, 6.079, 8.655], [0.478, 3.662, 3.988], [7.994, 9.703, 7.599], [3.61, 9.72, 10.393], [4.71, 3.03, 7.077], [3.751, 8.302, 7.887], [5.299, 7.853, 3.803], [4.178, 0.208, 3.277], [8.517, 1.991, 3.948], [4.077, 2.172, 9.759], [4.898, 2.488, 4.658], [6.947, 9.871, 4.23], [3.104, 3.108, 2.699], [1.815, 8.932, 2.94], [8.705, 4.677, 2.593], [6.204, 9.059, 9.158], [2.518, 3.711, 5.367], [2.747, 0.419, 8.051], [10.315, 0.597, 7.519]], "O": [[10.05, 2.367, 1.738], [3.856, 4.871, 0.67], [7.754, 7.316, 2.159], [2.957, 9.64, 5.491], [7.524, 2.859, 0.783], [10.098, 8.251, 6.861], [2.66, 7.24, 0.01], [1.836, 1.176, 4.052], [9.578, 2.313, 9.52], [6.418, 5.205, 1.337], [6.21, 9.521, 1.743], [4.491, 5.631, 3.012], [0.906, 3.547, 7.736], [7.699, 6.613, 4.541], [9.418, 2.996, 6.335], [8.327, 5.865, 7.23], [6.715, 1.454, 9.31], [1.287, 4.007, 10.317], [5.607, 4.021, 9.471], [7.053, 1.706, 6.333], [1.221, 8.823, 9.175], [5.173, 7.295, 0.805], [8.753, 7.624, 9.4], [8.491, 5.062, 10.185], [0.331, 7.85, 1.151], [0.41, 5.63, 5.787], [2.708, 6.765, 4.687], [5.099, 0.26, 6.788], [7.343, 4.114, 5.316], [2.036, 5.773, 2.4], [9.365, 10.152, 5.262], [6.146, 6.355, 8.919], [3.112, 4.621, 8.503], [6.359, 7.514, 6.479], [5.449, 2.075, 1.83], [1.537, 1.097, 10.148]], "Si": [[5.408, 1.82, 6.125], [2.873, 8.497, 9.39], [0.138, 8.57, 2.766], [5.533, 9.574, 3.294], [4.252, 3.446, 8.658], [8.707, 6.334, 3.209], [2.624, 10.119, 3.925], [1.483, 4.681, 8.867], [8.056, 2.723, 5.449], [3.177, 0.818, 9.668], [3.523, 9.792, 7.001], [7.85, 4.433, 1.112], [1.981, 2.832, 3.986], [9.54, 3.153, 3.058], [4.257, 6.507, 4.474], [3.325, 4.731, 2.131], [9.481, 9.744, 6.805], [4.184, 3.881, 5.651], [8.527, 0.222, 3.99], [7.954, 9.084, 9.175], [4.459, 1.978, 3.057]]}}, "structure_relaxed_by_dft": {"cubic_cell_side_angstrom": 10.378, "positions_angstrom": {"Al": [[0.715, 3.902, 5.917], [1.179, 5.983, 4.178], [5.26, 5.596, 10.318], [5.899, 6.687, 2.287], [5.745, 2.478, 0.131], [8.236, 1.447, 10.248], [6.524, 0.251, 7.976], [7.906, 6.043, 8.9], [6.891, 5.67, 5.961], [10.063, 6.528, 7.065], [10.013, 2.307, 7.82], [8.015, 9.113, 1.59], [2.069, 7.446, 1.655], [6.815, 8.166, 4.945], [0.194, 7.431, 9.785], [5.235, 8.999, 0.308], [5.507, 7.736, 7.985], [1.06, 0.098, 8.678], [0.563, 2.509, 0.296]], "N": [[9.274, 9.712, 2.735], [10.161, 7.057, 3.536], [8.497, 10.005, 0.068], [4.968, 5.422, 5.588], [0.561, 6.076, 8.64], [0.473, 3.657, 3.985], [7.995, 9.649, 7.56], [3.594, 9.696, 0.006], [4.699, 3.017, 7.068], [3.738, 8.279, 7.876], [5.277, 7.846, 3.792], [4.161, 0.209, 3.258], [8.486, 1.993, 3.944], [4.071, 2.168, 9.749], [4.888, 2.474, 4.646], [6.934, 9.858, 4.223], [3.095, 3.095, 2.691], [1.819, 8.911, 2.932], [8.687, 4.669, 2.592], [6.201, 9.057, 9.132], [2.516, 3.698, 5.359], [2.733, 0.412, 8.044], [10.301, 0.605, 7.501]], "O": [[10.029, 2.358, 1.744], [3.849, 4.867, 0.664], [7.738, 7.308, 2.14], [2.959, 9.63, 5.48], [7.516, 2.842, 0.789], [10.119, 8.238, 6.828], [2.645, 7.215, 0.014], [1.821, 1.169, 4.046], [9.568, 2.32, 9.507], [6.404, 5.196, 1.339], [6.207, 9.515, 1.732], [4.475, 5.62, 3.009], [0.912, 3.549, 7.726], [7.669, 6.597, 4.522], [9.401, 2.988, 6.328], [8.316, 5.866, 7.21], [6.722, 1.463, 9.268], [1.296, 4.002, 10.309], [5.608, 4.014, 9.456], [7.033, 1.679, 6.342], [1.205, 8.804, 9.168], [5.164, 7.29, 0.802], [8.738, 7.604, 9.388], [8.475, 5.046, 10.166], [0.328, 7.836, 1.156], [0.408, 5.618, 5.775], [2.695, 6.75, 4.69], [5.083, 0.249, 6.781], [7.318, 4.099, 5.339], [2.02, 5.757, 2.406], [9.369, 10.146, 5.241], [6.135, 6.347, 8.903], [3.113, 4.627, 8.485], [6.333, 7.497, 6.46], [5.447, 2.06, 1.817], [1.53, 1.099, 10.14]], "Si": [[5.384, 1.807, 6.111], [2.857, 8.474, 9.375], [0.136, 8.562, 2.761], [5.524, 9.566, 3.283], [4.245, 3.441, 8.65], [8.689, 6.327, 3.201], [2.615, 10.1, 3.914], [1.485, 4.684, 8.859], [8.035, 2.709, 5.451], [3.171, 0.813, 9.659], [3.509, 9.767, 6.997], [7.835, 4.419, 1.114], [1.973, 2.823, 3.982], [9.516, 3.148, 3.061], [4.244, 6.496, 4.474], [3.308, 4.716, 2.123], [9.487, 9.726, 6.78], [4.178, 3.876, 5.645], [8.513, 0.225, 3.978], [7.949, 9.069, 9.149], [4.45, 1.973, 3.043]]}}, "run_times": ["melt and quench on the learned potential PET-MAD-S 1.6 (with VASP's single points, to correct its pressure), 6 runs (97 to 102 atoms): 5,670 to 10,166 s each on 4 vCPUs (AMD EPYC).", "r²SCAN+rVV10 relaxation in VASP, 6 runs (97 to 102 atoms): 201 to 399 s each on 16 vCPUs (AMD EPYC, Intel Xeon).", "r²SCAN response to a field in VASP, 4 runs (97 to 102 atoms): 552 to 905 s each on 16 vCPUs (AMD EPYC, Intel Xeon).", "r²SCAN+rVV10 force constants in VASP, 4 runs (97 to 102 atoms): 306 to 610 s each on 16 vCPUs (AMD EPYC, Intel Xeon).", "r²SCAN+rVV10 elastic constants in VASP, 6 runs (97 to 102 atoms): 449 to 1,187 s each on 16 vCPUs (AMD EPYC, Intel Xeon).", "HSE06 levels in VASP, 4 runs (97 to 102 atoms): 98 to 131 s each on 16 vCPUs (AMD EPYC).", "r²SCAN optical spectrum in VASP, 4 runs (97 to 102 atoms): 373 to 731 s each on 16 vCPUs (AMD EPYC)."]}